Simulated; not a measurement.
{"series": "Responses to fields and strains: Fluorite oxides with 2 Sc on cation sites and 2 H on anion sites, in a cell of 32 formula units, stress-free", "what_changes": "the host", "about": "These values are gathered from the members' own records, and the series may have further members that aren't given here. A pair of members is compared in the methods that have both. The methods disagree on it if two put it in opposite orders, each by more than any stated margin, and it's otherwise too close to tell if one is within that margin. Signs are counted likewise. A percentage is null where the mean size is within the margin. Agreement between methods doesn't show that they're right.", "quantities": [{"quantity": "the polar phase's mean static permittivity", "methods_and_checks": ["DFT, for one domain at 0 K, from structures that the learned potential PET-MAD proposed. Each functional has its own relaxations. Against measurements, the static permittivity of stress-free cells in r²SCAN+rVV10 had errors of −31 to +145% (8 values) in HfO2 and its alloys and −11 to +27% (6 values) in ZrO2 and its alloys."], "members": [{"member": "Hf0.5Zr0.5O2", "r²SCAN+rVV10": 22.5, "r²SCAN": 23.1, "PBEsol": 23.7, "LDA": 22.3, "HSE06": 22.2}, {"member": "HfO2", "r²SCAN+rVV10": 20.6, "r²SCAN": 21.2, "PBEsol": 21.9, "LDA": 20.7, "HSE06": 20.4}, {"member": "ZrO2", "r²SCAN+rVV10": 24.4, "r²SCAN": 25.1, "PBEsol": 25.7, "LDA": 24.0, "HSE06": 24.1}], "agreement": {"margin": 0.2, "all methods": {"on_each_member's_sign": {"agree": 3, "disagree": 0}, "on_each_pair's_order": {"agree": 3, "disagree": 0}}, "r²SCAN against r²SCAN+rVV10": {"on_each_member's_sign": {"agree": 3, "disagree": 0}, "on_each_pair's_order": {"agree": 3, "disagree": 0}, "mean_difference": 0.633, "mean_absolute_difference_as_percent_of_the_mean_size": 2.8, "mean_absolute_difference_in_changes_between_members_as_percent_of_their_mean_size": 2.6}, "PBEsol against r²SCAN+rVV10": {"on_each_member's_sign": {"agree": 3, "disagree": 0}, "on_each_pair's_order": {"agree": 3, "disagree": 0}, "mean_difference": 1.27, "mean_absolute_difference_as_percent_of_the_mean_size": 5.6, "mean_absolute_difference_in_changes_between_members_as_percent_of_their_mean_size": 2.6}, "LDA against r²SCAN+rVV10": {"on_each_member's_sign": {"agree": 3, "disagree": 0}, "on_each_pair's_order": {"agree": 3, "disagree": 0}, "mean_difference": -0.167, "mean_absolute_difference_as_percent_of_the_mean_size": 1.0, "mean_absolute_difference_in_changes_between_members_as_percent_of_their_mean_size": 13.2}, "HSE06 against r²SCAN+rVV10": {"on_each_member's_sign": {"agree": 3, "disagree": 0}, "on_each_pair's_order": {"agree": 3, "disagree": 0}, "mean_difference": -0.267, "mean_absolute_difference_as_percent_of_the_mean_size": 1.2, "mean_absolute_difference_in_changes_between_members_as_percent_of_their_mean_size": 2.6}}}, {"quantity": "the polar phase's e33, in C/m²", "methods_and_checks": ["DFT, for one domain at 0 K, from structures that the learned potential PET-MAD proposed. Each functional has its own relaxations. Signs are for an axis along the polarisation, as counted from the fluorite structure. This quantity wasn't checked against measurements in HfO2 or ZrO2."], "members": [{"member": "Hf0.5Zr0.5O2", "r²SCAN+rVV10": -1.35, "r²SCAN": -1.2, "PBEsol": -1.29, "LDA": -1.47, "HSE06": -1.18}, {"member": "HfO2", "r²SCAN+rVV10": -1.25, "r²SCAN": -1.14, "PBEsol": -1.21, "LDA": -1.34, "HSE06": -1.16}, {"member": "ZrO2", "r²SCAN+rVV10": -1.46, "r²SCAN": -1.29, "PBEsol": -1.39, "LDA": -1.61, "HSE06": -1.22}], "agreement": {"margin": 0.015, "all methods": {"on_each_member's_sign": {"agree": 3, "disagree": 0}, "on_each_pair's_order": {"agree": 3, "disagree": 0}}, "r²SCAN against r²SCAN+rVV10": {"on_each_member's_sign": {"agree": 3, "disagree": 0}, "on_each_pair's_order": {"agree": 3, "disagree": 0}, "mean_difference": 0.143, "mean_absolute_difference_as_percent_of_the_mean_size": 10.6, "mean_absolute_difference_in_changes_between_members_as_percent_of_their_mean_size": 28.6}, "PBEsol against r²SCAN+rVV10": {"on_each_member's_sign": {"agree": 3, "disagree": 0}, "on_each_pair's_order": {"agree": 3, "disagree": 0}, "mean_difference": 0.0567, "mean_absolute_difference_as_percent_of_the_mean_size": 4.2, "mean_absolute_difference_in_changes_between_members_as_percent_of_their_mean_size": 14.3}, "LDA against r²SCAN+rVV10": {"on_each_member's_sign": {"agree": 3, "disagree": 0}, "on_each_pair's_order": {"agree": 3, "disagree": 0}, "mean_difference": -0.12, "mean_absolute_difference_as_percent_of_the_mean_size": 8.9, "mean_absolute_difference_in_changes_between_members_as_percent_of_their_mean_size": 28.6}, "HSE06 against r²SCAN+rVV10": {"on_each_member's_sign": {"agree": 3, "disagree": 0}, "on_each_pair's_order": {"agree": 3, "disagree": 0}, "mean_difference": 0.167, "mean_absolute_difference_as_percent_of_the_mean_size": 12.3, "mean_absolute_difference_in_changes_between_members_as_percent_of_their_mean_size": 71.4}}}, {"quantity": "the polar phase's d33 with its plane clamped, in pm/V", "methods_and_checks": ["DFT, for one domain at 0 K, from structures that the learned potential PET-MAD proposed. Each functional has its own relaxations. Signs are for an axis along the polarisation, as counted from the fluorite structure. This quantity wasn't checked against measurements in HfO2 or ZrO2."], "members": [{"member": "Hf0.5Zr0.5O2", "r²SCAN+rVV10": -3.48, "r²SCAN": -3.07, "PBEsol": -3.47, "LDA": -3.8, "HSE06": -2.94}, {"member": "HfO2", "r²SCAN+rVV10": -3.11, "r²SCAN": -2.81, "PBEsol": -3.15, "LDA": -3.37, "HSE06": -2.83}, {"member": "ZrO2", "r²SCAN+rVV10": -3.92, "r²SCAN": -3.42, "PBEsol": -3.85, "LDA": -4.32, "HSE06": -3.13}], "agreement": {"margin": 0.05, "all methods": {"on_each_member's_sign": {"agree": 3, "disagree": 0}, "on_each_pair's_order": {"agree": 3, "disagree": 0}}, "r²SCAN against r²SCAN+rVV10": {"on_each_member's_sign": {"agree": 3, "disagree": 0}, "on_each_pair's_order": {"agree": 3, "disagree": 0}, "mean_difference": 0.403, "mean_absolute_difference_as_percent_of_the_mean_size": 11.5, "mean_absolute_difference_in_changes_between_members_as_percent_of_their_mean_size": 24.7}, "PBEsol against r²SCAN+rVV10": {"on_each_member's_sign": {"agree": 3, "disagree": 0}, "on_each_pair's_order": {"agree": 3, "disagree": 0}, "mean_difference": 0.0133, "mean_absolute_difference_as_percent_of_the_mean_size": 1.1, "mean_absolute_difference_in_changes_between_members_as_percent_of_their_mean_size": 13.6}, "LDA against r²SCAN+rVV10": {"on_each_member's_sign": {"agree": 3, "disagree": 0}, "on_each_pair's_order": {"agree": 3, "disagree": 0}, "mean_difference": -0.327, "mean_absolute_difference_as_percent_of_the_mean_size": 9.3, "mean_absolute_difference_in_changes_between_members_as_percent_of_their_mean_size": 17.3}, "HSE06 against r²SCAN+rVV10": {"on_each_member's_sign": {"agree": 3, "disagree": 0}, "on_each_pair's_order": {"agree": 3, "disagree": 0}, "mean_difference": 0.537, "mean_absolute_difference_as_percent_of_the_mean_size": 15.3, "mean_absolute_difference_in_changes_between_members_as_percent_of_their_mean_size": 63.0}}}, {"quantity": "the tetragonal phase's mean static permittivity", "methods_and_checks": ["DFT, for one domain at 0 K, from structures that the learned potential PET-MAD proposed. Each functional has its own relaxations. Against measurements, the static permittivity of stress-free cells in r²SCAN+rVV10 had errors of −31 to +145% (8 values) in HfO2 and its alloys and −11 to +27% (6 values) in ZrO2 and its alloys."], "members": [{"member": "Hf0.5Zr0.5O2", "r²SCAN+rVV10": 54.5, "r²SCAN": 62.7, "PBEsol": 57.7, "LDA": 43.2, "HSE06": 55.9}, {"member": "HfO2", "note": "Its own record lists a doubt. In r²SCAN+rVV10 the tetragonal cell would deform if it were wholly free, so its permittivity is only that of a held cell. The other methods weren't tested for that.", "PBEsol": 64.4, "LDA": 51.9, "HSE06": 53.6}, {"member": "ZrO2", "r²SCAN+rVV10": 45.1, "r²SCAN": 51.3, "PBEsol": 48.1, "LDA": 38.4, "HSE06": 47.9}]}, {"quantity": "the monoclinic phase's mean static permittivity", "methods_and_checks": ["DFT, for one domain at 0 K, from structures that the learned potential PET-MAD proposed. Each functional has its own relaxations. Against measurements, the static permittivity of stress-free cells in r²SCAN+rVV10 had errors of −31 to +145% (8 values) in HfO2 and its alloys and −11 to +27% (6 values) in ZrO2 and its alloys."], "members": [{"member": "Hf0.5Zr0.5O2", "r²SCAN+rVV10": 18.0, "r²SCAN": 18.3, "PBEsol": 18.8, "LDA": 17.9, "HSE06": 17.6}, {"member": "HfO2", "r²SCAN+rVV10": 16.9, "r²SCAN": 17.2, "PBEsol": 17.8, "LDA": 17.0, "HSE06": 16.6}, {"member": "ZrO2", "r²SCAN+rVV10": 19.1, "r²SCAN": 19.5, "PBEsol": 19.9, "LDA": 18.8, "HSE06": 18.7}], "agreement": {"margin": 0.2, "all methods": {"on_each_member's_sign": {"agree": 3, "disagree": 0}, "on_each_pair's_order": {"agree": 3, "disagree": 0}}, "r²SCAN against r²SCAN+rVV10": {"on_each_member's_sign": {"agree": 3, "disagree": 0}, "on_each_pair's_order": {"agree": 3, "disagree": 0}, "mean_difference": 0.333, "mean_absolute_difference_as_percent_of_the_mean_size": 1.9, "mean_absolute_difference_in_changes_between_members_as_percent_of_their_mean_size": 4.5}, "PBEsol against r²SCAN+rVV10": {"on_each_member's_sign": {"agree": 3, "disagree": 0}, "on_each_pair's_order": {"agree": 3, "disagree": 0}, "mean_difference": 0.833, "mean_absolute_difference_as_percent_of_the_mean_size": 4.6, "mean_absolute_difference_in_changes_between_members_as_percent_of_their_mean_size": 4.5}, "LDA against r²SCAN+rVV10": {"on_each_member's_sign": {"agree": 3, "disagree": 0}, "on_each_pair's_order": {"agree": 3, "disagree": 0}, "mean_difference": -0.1, "mean_absolute_difference_as_percent_of_the_mean_size": 0.9, "mean_absolute_difference_in_changes_between_members_as_percent_of_their_mean_size": 18.2}, "HSE06 against r²SCAN+rVV10": {"on_each_member's_sign": {"agree": 3, "disagree": 0}, "on_each_pair's_order": {"agree": 3, "disagree": 0}, "mean_difference": -0.367, "mean_absolute_difference_as_percent_of_the_mean_size": 2.0, "mean_absolute_difference_in_changes_between_members_as_percent_of_their_mean_size": 4.5}}}]}